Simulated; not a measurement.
{"formula": "Mg3Ru2Ga3", "space_group": "P-62m", "property": "Bader charges", "method": {"name": "r²SCAN, with Bader's analysis of the density", "program": "our DFT code", "known_error": "In our tests on over 100 crystals, our DFT code's and VASP's mean charges of an element differed by 0.01 e in the median, and by about 0.3 e at most, in perchlorates, where our DFT code's match a calculation with all the electrons."}, "notes": ["A Bader charge is not an oxidation state: in a salt it's usually smaller, and in an alloy it also counts how the atoms share the space.", "Our own script averages the atoms' charges, and gives any maximum of the density on a bond between two like atoms of a non-metal or metalloid to those atoms.", "Electrons between the atoms, as in an electride, count as an atom's unless the density has a maximum there."], "structure": {"cell": {"a": 7.074, "c": 3.013}, "sites": [["Mg", "3f", 0.2432, 0, 0], ["Ru", "2c", "1/3", "2/3", 0], ["Ga", "3g", 0.5835, 0, 0.5]], "relaxed_in": "r²SCAN", "starting_structure": "a calculated one from the Alexandria database"}, "values": {"mean_charges_e": {"Mg": 1.4, "Ru": -1.2, "Ga": -0.48}, "mean_basin_volumes_Å3": {"Mg": 7.6, "Ru": 21.5, "Ga": 20.3}, "electrons_outside_the_atoms_per_formula_unit": 0.39}, "ground_state": {"method": "r²SCAN", "program": "our DFT code", "energy_above_hull_meV_per_atom": 99, "magnetic_order": "none"}, "notes_on_the_results": {"notes": ["The density has maxima away from the nuclei, whose 0.39 electrons per formula unit belong to no atom.", "The basins leave out 3% of the cell, where the density is under 0.001 electrons per bohr³ or belongs to no atom."]}, "run_times": {"this_property": ["Our DFT code, r²SCAN single point with Bader charges (8 atoms, 784 k-points): 17 s on 4 vCPUs (AMD EPYC)."]}}